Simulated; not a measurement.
{"formula": "NaCaB5O6(OH)6·5H2O", "space_group": "P-1", "property": "formation and cohesive energy", "units": {"formation energy": "eV per atom", "cohesive energy": "eV per atom"}, "notes": ["The measured volume is a single paper's, mostly at room temperature, and other papers' can differ from it by 1 or 2%.", "These energies are for 0 K, without zero-point motion, and without spin–orbit coupling unless their method names it.", "The starting structure is a measured one from the Crystallography Open Database, with 80 atoms in the primitive cell.", "A method without structure_from relaxed the crystal itself. Its time sums all of its runs on this crystal, with any search of magnetic orders. A method with structure_from starts from that ground state, whose runs its time leaves out, and so does one with relaxed_again_from, which then relaxes the crystal by its own method. Runs on elements and free atoms, which many crystals share, are mostly left out too. Machines differ, so like runs' times can differ severalfold. K-points are counted before symmetry."], "calculated": {"the local density approximation": [{"method": "LDA", "program": "our DFT code", "notes": ["Its PAW files were made for PBE, and in tests two programs' LDA formation energies typically differed by 0.01 eV per atom, and by 0.02 in oxides."], "values": {"formation energy": -1.931}, "volume_above_measured_percent": -10.8, "vCPU_hours": 0.97, "longest_run": "Our DFT code, LDA single point with band energies (80 atoms, 18 k-points, bands at 94 k-points): 51 s on 16 vCPUs (AMD EPYC)"}], "GGAs": [{"method": "BLYP", "program": "our DFT code", "values": {"formation energy": -1.637}, "volume_above_measured_percent": 6.0, "vCPU_hours": 1.1, "longest_run": "Our DFT code, BLYP relaxation (80 atoms, 18 k-points, 12 steps): 46 s on 16 vCPUs (AMD EPYC)"}, {"method": "PBE", "program": "our DFT code", "values": {"formation energy": -1.637}, "volume_above_measured_percent": 1.9, "vCPU_hours": 1.0, "longest_run": "Our DFT code, PBE single point with band energies (80 atoms, 18 k-points, bands at 94 k-points): 59 s on 16 vCPUs (Intel Xeon)"}, {"method": "PBEsol", "program": "our DFT code", "values": {"formation energy": -1.721}, "volume_above_measured_percent": -4.8, "vCPU_hours": 1.0, "longest_run": "Our DFT code, PBEsol relaxation (80 atoms, 64 k-points, 2 steps): 42 s on 16 vCPUs (AMD EPYC)"}, {"method": "revPBE", "program": "our DFT code", "values": {"formation energy": -1.52}, "volume_above_measured_percent": 10.9, "vCPU_hours": 1.4, "longest_run": "Our DFT code, revPBE single point with band energies (80 atoms, 18 k-points, bands at 94 k-points): 72 s on 16 vCPUs (Intel Xeon)"}, {"method": "RPBE", "program": "our DFT code", "values": {"formation energy": -1.518}, "volume_above_measured_percent": 12.9, "vCPU_hours": 1.2, "longest_run": "Our DFT code, RPBE single point with band energies (80 atoms, 18 k-points, bands at 64 k-points): 69 s on 16 vCPUs (Intel Xeon)"}], "GGAs with dispersion forces": [{"method": "BEEF-vdW", "program": "VASP 6.6.1", "values": {"formation energy": -1.589}, "volume_above_measured_percent": 6.1}, {"method": "optB86b-vdW", "program": "VASP 6.6.1", "values": {"formation energy": -1.7}, "volume_above_measured_percent": -3.0}, {"method": "optB88-vdW", "program": "VASP 6.6.1", "values": {"formation energy": -1.728}, "volume_above_measured_percent": -2.6}, {"method": "PBE+D3", "program": "our DFT code", "values": {"formation energy": -1.677}, "volume_above_measured_percent": -2.6, "vCPU_hours": 1.0, "longest_run": "Our DFT code, PBE+D3 relaxation (80 atoms, 18 k-points, 12 steps): 43 s on 16 vCPUs (AMD EPYC)"}, {"method": "rev-vdW-DF2", "program": "VASP 6.6.1", "values": {"formation energy": -1.694}, "volume_above_measured_percent": -2.6}, {"method": "revPBE+D3", "program": "our DFT code", "values": {"formation energy": -1.594}, "volume_above_measured_percent": -1.3, "vCPU_hours": 0.95, "longest_run": "Our DFT code, revPBE+D3 single point with band energies (80 atoms, 18 k-points, bands at 93 k-points): 54 s on 16 vCPUs (AMD EPYC)"}, {"method": "rVV10", "program": "VASP 6.6.1", "values": {"formation energy": -1.708}, "volume_above_measured_percent": -2.1}, {"method": "vdW-DF-cx", "program": "VASP 6.6.1", "values": {"formation energy": -1.669}, "volume_above_measured_percent": -2.8}, {"method": "vdW-DF2", "program": "VASP 6.6.1", "values": {"formation energy": -1.689}, "volume_above_measured_percent": 3.5}, {"method": "vdW-DF3-opt2", "program": "VASP 6.6.1", "values": {"formation energy": -1.724}, "volume_above_measured_percent": -3.8}], "meta-GGAs": [{"method": "LAK", "program": "VASP 6.6.1", "values": {"formation energy": -1.736}, "volume_above_measured_percent": -2.5}, {"method": "MS2", "program": "VASP 6.6.1", "values": {"formation energy": -1.635}, "volume_above_measured_percent": -0.7}, {"method": "revTPSS", "program": "VASP 6.6.1", "notes": ["In our tests this functional took one or more elements, which it isn't run on, to energies that seem too low by over 0.1 eV per atom. A compound could do the same."], "values": {"formation energy": -1.536}, "volume_above_measured_percent": 1.4}, {"method": "r²SCAN", "program": "our DFT code", "values": {"formation energy": -1.729, "cohesive energy": 4.72}, "volume_above_measured_percent": -2.7, "vCPU_hours": 0.99, "longest_run": "Our DFT code, r²SCAN single point with band energies (80 atoms, 18 k-points, bands at 93 k-points): 57 s on 16 vCPUs (Intel Xeon)"}, {"method": "r²SCAN", "program": "VASP 6.6.1", "values": {"formation energy": -1.727, "cohesive energy": 4.7}, "volume_above_measured_percent": -2.9}, {"method": "r²SCAN+D3", "program": "our DFT code", "values": {"formation energy": -1.751}, "volume_above_measured_percent": -4.5, "vCPU_hours": 0.99, "longest_run": "Our DFT code, r²SCAN+D3 single point with band energies (80 atoms, 18 k-points, bands at 93 k-points): 51 s on 16 vCPUs (Intel Xeon)"}, {"method": "r²SCAN+D4", "program": "our DFT code", "values": {"formation energy": -1.749}, "volume_above_measured_percent": -4.1, "vCPU_hours": 1.1, "longest_run": "Our DFT code, r²SCAN+D4 relaxation (80 atoms, 64 k-points, 2 steps): 43 s on 16 vCPUs (Intel Xeon)"}, {"method": "r²SCAN+rVV10", "program": "our DFT code", "values": {"formation energy": -1.76, "cohesive energy": 4.78}, "volume_above_measured_percent": -4.8, "vCPU_hours": 1.5, "longest_run": "Our DFT code, r²SCAN+rVV10 relaxation (80 atoms, 64 k-points, 2 steps): 73 s on 16 vCPUs (AMD EPYC)"}, {"method": "SCAN", "program": "VASP 6.6.1", "values": {"formation energy": -1.752}, "volume_above_measured_percent": -4.1}], "hybrid functionals": [{"method": "B3LYP", "program": "our DFT code", "values": {"formation energy": -1.726}, "volume_above_measured_percent": 2.5, "vCPU_hours": 2.6, "longest_run": "Our DFT code, B3LYP relaxation (80 atoms, 6 k-points, 11 steps): 3.6 min on 16 vCPUs (Intel Xeon)"}, {"method": "HSE06+D3", "program": "our DFT code", "values": {"formation energy": -1.734}, "volume_above_measured_percent": -4.2, "vCPU_hours": 2.5, "longest_run": "Our DFT code, HSE06+D3 relaxation (80 atoms, 6 k-points, 9 steps): 2.5 min on 16 vCPUs (AMD EPYC)"}, {"method": "HSEsol", "program": "our DFT code", "values": {"formation energy": -1.771}, "volume_above_measured_percent": -5.2, "vCPU_hours": 10, "longest_run": "Our DFT code, HSEsol relaxation (80 atoms, 6 k-points, 15 steps): 28 min on 16 vCPUs (AMD EPYC)"}, {"method": "PBE0", "program": "our DFT code", "values": {"formation energy": -1.703}, "volume_above_measured_percent": -0.4, "vCPU_hours": 2.1, "longest_run": "Our DFT code, PBE0 relaxation (80 atoms, 6 k-points, 8 steps): 2.3 min on 16 vCPUs (Intel Xeon)"}, {"method": "r²SCAN0", "program": "our DFT code", "values": {"formation energy": -1.766}, "volume_above_measured_percent": -3.5, "vCPU_hours": 2.2, "longest_run": "Our DFT code, r²SCAN0 relaxation (80 atoms, 6 k-points, 8 steps): 2.9 min on 16 vCPUs (Intel Xeon)"}, {"method": "r²SCANh", "program": "our DFT code", "values": {"formation energy": -1.745}, "volume_above_measured_percent": -3.0, "vCPU_hours": 1.8, "longest_run": "Our DFT code, r²SCAN single point with band energies (80 atoms, 18 k-points, bands at 93 k-points): 79 s on 16 vCPUs (AMD EPYC)"}]}, "without_a_value": [{"methods": ["AM05 in VASP"], "why": "It ran, and gave no value of this that we count. Its report says: Elemental O couldn't be calculated in AM05, so there is no formation energy."}, {"methods": ["OFR2 in VASP"], "why": "Our set-up doesn't run it."}]}